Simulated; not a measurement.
{"formula": "CaCo4In6", "space_group": "I-42m", "property": "altermagnetism and spin splitting", "method": {"name": "r²SCAN", "program": "dft", "known_error": "Its classing of a given order agreed with a second analysis for all 137 antiferromagnets in our tests, so it is as sure as the calculated order and structure."}, "notes": ["In the calculated order, spins are parallel out to 2.84 Å, and opposed in all of the Co–Co pairs at 4.89 Å and in half at 5.09 Å. The real crystal's pattern can be another.", "The remaining notes are on the crystal's structure and ground state.", "r²SCAN puts the magnetic metals Cr, Fe and Co too low in energy beside many of their compounds, so one that has been made can seem unstable, most of all where that element is among its competing phases.", "r²SCAN can give a metal moments that are too large, or that the real one lacks, and can choose the wrong order."], "caution": "The crystal's structure or ground state is in some doubt; see the notes after the results.", "values": {"is_altermagnet": false, "largest_spin_moment_within_a_sphere_μB": 1.63, "best_other_order_less_best_altermagnet_meV_per_magnetic_atom": -114}, "structure": {"cell": {"a": 6.74, "c": 9.606}, "sites": [["Ca", "2a", 0, 0, 0], ["Co", "8i", 0.149, 0.149, 0.4357], ["In", "4c", 0, 0.5, 0], ["In", "8i", 0.1873, 0.1873, 0.7178]], "relaxed_in": "r²SCAN", "starting_structure": "a calculated one from the Alexandria database"}, "ground_state": {"method": "r²SCAN", "program": "dft", "energy_above_hull_meV_per_atom": 81, "magnetic_order": "antiferromagnetic"}, "notes_on_the_results": {"notes": ["It isn't an altermagnet, since a translation takes one spin's atoms to the other's, which makes the two spins' bands the same at every k-point. Of the orders that were searched, the best altermagnet lies 114 meV per Co higher. That compares the best order of each sort on the structure and k-points of the search's rougher runs, and so leaves out what each gains by relaxing.", "The remaining notes are on the crystal's structure and ground state.", "In its magnetic order, a distortion shifts atoms by up to 0.06 Å, which is averaged out in the structure that is given."]}}